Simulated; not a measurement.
{"formula": "Na3Nd2ErTe6", "space_group": "C2/m", "property": "orbital make-up of the electronic states", "method": {"name": "r²SCAN+rVV10, with Löwdin's projections of the states", "program": "our DFT code", "known_error": "In our tests on 61 crystals, our DFT code and VASP agreed within 0.05 eV on a centre and 1 point on a share nine times in ten, but another choice of orbitals often changes a share by 10 to 60% of itself, and typically moves a centre by 0.1 eV, or by 0.3 for an early metal's d and 0.7 for a metal's p."}, "notes": ["Our DFT code projects the states on free atoms' orbitals, made orthogonal by Löwdin's method, and our own script averages over energy, so counts and shares are approximate.", "A shell's centre is the mean energy of the middle 80% of its filled states, over all its element's atoms, and its marks are the means around their 10% and 90% points. Its count includes its share of the bonds, so a formally empty shell has one too.", "Energies are from the valence-band top, and states are counted down to −17 eV. A shell may have gaps between its marks, so its centre is a mean and needn't be a level. Weight in a distant band can pull a mark far out, and the centre too.", "The shares of the highest filled and the lowest empty state are means over any states that are degenerate with them. Those within 0.3 eV can differ, since a flatter band nearby can outweigh that state.", "The rest of the states lies in shells that aren't named, such as most elements' outer s, or in no orbital, as between the atoms. Most metals' empty p shells aren't projected on, so their neighbours' counts and shares take in part of that weight.", "The d shells of Nd and Er are wide enough to take in part of the neighbours' states, so their weight in the filled states can be too high.", "These states are calculated without spin–orbit coupling, which would split Te 5p.", "The remaining notes are on the crystal's structure and ground state.", "Nd and Er are calculated as trivalent, with their 4f electrons held in the core, so those moments and levels are left out. Their PAW files are pslibrary's, regenerated with an added f projector that was set by agreement with VASP.", "The gap in r²SCAN+rVV10 is typically 20 to 30% too narrow, by our tests.", "With spin–orbit coupling a gap in r²SCAN+rVV10 is usually too narrow, so it needn't be nearer the real one than the gap without.", "The ground state's values with spin–orbit coupling are our DFT code's without it, plus the changes that VASP finds in r²SCAN, since our DFT code can't add it with our PAW files that hold 4f electrons in the core."], "caution": "The crystal's structure or ground state is in some doubt; see the notes after the results.", "structure": {"cell": {"a": 7.731, "b": 13.392, "c": 7.867, "beta": 109.14}, "sites": [["Na", "2a", 0, 0, 0], ["Na", "4g", 0, 0.3304, 0], ["Nd", "4h", 0, 0.1662, 0.5], ["Er", "2d", 0, 0.5, 0.5], ["Te", "4i", 0.2566, 0, 0.7398], ["Te", "8j", 0.2417, 0.338, 0.7396]], "relaxed_in": "r²SCAN+rVV10", "starting_structure": "a calculated one from the Alexandria database"}, "values": {"filled_shells": {"Nd 5d": {"electrons_per_atom": 1.9, "centre_eV": null, "lower_mark_eV": null, "upper_mark_eV": -1.1}, "Er 5d": {"electrons_per_atom": 1.8, "centre_eV": null, "lower_mark_eV": null, "upper_mark_eV": -1.2}, "Te 5s": {"electrons_per_atom": 1.7, "centre_eV": -10.17, "lower_mark_eV": -10.5, "upper_mark_eV": -9.6}, "Te 5p": {"electrons_per_atom": 4.8, "centre_eV": -1.74, "lower_mark_eV": -2.9, "upper_mark_eV": -0.7}}, "shares_within_0.3_eV_of_the_valence_band_top_percent": {"Te 5p": 95, "Nd 5d": 2, "Er 5d": 1, "the rest": 1}, "shares_within_0.3_eV_of_the_conduction_band_bottom_percent": {"Nd 5d": 62, "Er 5d": 20, "Te 5p": 9, "the rest": 9}, "shares_of_the_highest_filled_state_percent": {"Te 5p": 99, "the rest": 1}, "shares_of_the_lowest_empty_state_percent": {"Nd 5d": 62, "Er 5d": 21, "Te 5p": 7, "the rest": 9}}, "ground_state": {"method": "r²SCAN+rVV10", "program": "our DFT code", "energy_above_hull_meV_per_atom": 3, "magnetic_order_without_4f_moments": "none"}, "notes_on_the_results": {"notes": ["Part of Nd 5d lies far down, among the s bands, which pull its lower mark down to −8.2 eV, and can pull its centre too, which comes out at −2.39 eV, so neither is given as a value.", "Part of Er 5d lies far down, among the s bands, which pull its lower mark down to −9.0 eV, and can pull its centre too, which comes out at −2.53 eV, so neither is given as a value.", "The remaining notes are on the crystal's structure and ground state.", "The ground state's band edges weren't searched for again with spin–orbit coupling, so its gap with that may be too wide."]}, "run_times": {"this_property": ["Our DFT code, r²SCAN+rVV10 single point with density of states (12 atoms, 4×4×4 k-mesh, 648-point k-mesh for the density of states): 31 s on 16 vCPUs (AMD EPYC)."]}}